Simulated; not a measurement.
{"formula": "La8PdGe2", "space_group": "C2/m", "property": "magnetic ground state among collinear orders", "method": {"name": "r²SCAN", "program": "dft", "known_error": "On metals with no moment on V to Ni or in an f shell in our tests, it told rightly whether a magnet has a net moment or is an antiferromagnet in 4 of 7, gave moments to 7 of 18 that have no magnetic order, and made weak magnets' moments several times too large. Its competing phases and elements may have used any of our builds. Put on one zero, their energies agreed within 0.13 meV per atom in nine of ten, but about one magnetic run in fifty ended in another state."}, "notes": ["The moments are spins alone, and a site's is that within a sphere whose radius is about 0.4 of its atom's shortest bond.", "A label such as La1 counts that element's sites, in the structure's order."], "caution": "Some of these results are doubtful; see the notes after them.", "structure": {"cell": {"a": 19.21, "b": 4.779, "c": 7.593, "beta": 102.74}, "sites": [["La", "4i", 0.0893, 0, 0.4744], ["La", "4i", 0.1616, 0, 1.0011], ["La", "4i", 0.2868, 0, 0.6565], ["La", "4i", 0.4836, 0, 0.2217], ["Pd", "2a", 0, 0, 0], ["Ge", "4i", 0.3196, 0, 0.2626]], "relaxed_in": "r²SCAN", "starting_structure": "a calculated one from the Alexandria database"}, "values": {"magnetic_order": "antiferromagnetic", "kind_of_order_is_decided_in_this_method": false, "net_moment_μB_per_formula_unit": 0.0, "site_moments_μB": {"La1": [0.04, -0.04], "La2": [0.14, -0.14], "La3": [0.18, -0.18], "La4": [0.03, -0.03], "Ge": [0.03, -0.03]}, "list_of_orders": [{"order": "the ground state's order (spins opposed in all of the La3–La3 pairs at 8.69 Å)", "energy_meV_per_magnetic_atom": -0.6}, {"order": "parallel spins", "energy_meV_per_magnetic_atom": 0}, {"order": "no moments", "energy_meV_per_magnetic_atom": 4.9}]}, "ground_state": {"method": "r²SCAN", "program": "dft", "energy_above_hull_meV_per_atom": 78}, "notes_on_the_results": {"notes": ["By their coarse meshes of k-points, the list's energies can be several meV off.", "The magnetic order is undecided, since the lowest states are too close to rank with confidence. One of them has a net moment of 1.8 μB per formula unit, and the values are for another. Spins are parallel out to 6.18 Å, and opposed in all of the La2–La2 pairs at 6.20 Å and in none of the La2–La3 pairs at 6.94 Å. DFT often gives a metal weak moments that the real one lacks, so this one's may not be real.", "This is the lowest state found from 11 collinear starts. The list's distances and energies, per magnetic atom, are from rougher runs with fewer k-points, on the structure relaxed from parallel spins. With the full k-points, and relaxed only where that promised a gain, this state lies 0.4 meV per magnetic atom below parallel spins. Relaxing this order promised next to no gain, so its structure is the one to which the parallel start relaxed. The atoms that count as magnetic here are half of the La."]}}